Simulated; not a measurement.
{"formula": "Ge0.625Sn0.375Se", "space_group": "Pnma", "property": "random alloy", "of": {"alloy": "Ge1-xSnxSe", "x": 0.375}, "method": {"name": "r²SCAN+rVV10 on a special quasirandom cell of 96 atoms, at 0 K and without the entropy of mixing; the gap is HSE06's without spin–orbit coupling, self-consistent on one k-point, plus what a dense mesh adds in the end members, and with degenerate band edges averaged", "program": "The DFT code, and icet 4.0 for the arrangement", "known_error": "In our tests on 150 semiconductors to which it gave 1 to 4 eV, HSE06 missed the measured gap by 0.3 eV on average, and was up to about 1 eV too narrow in ionic ones; in 15 alloys, mostly of tetrahedral semiconductors, its bowing was 0.2 eV off on average."}, "notes": ["A point with no name holds a band edge of an end member, and in the alloy may lie on a valley's slope.", "The gap with spin–orbit coupling is HSE06's, less the 0.02 eV that the coupling takes from the end members' gaps in r²SCAN+rVV10, in proportion.", "The distances are means over each shared site's 3 nearest atoms.", "The formation energy is relative to diamond Ge, grey Sn and trigonal Se.", "Our list of phases has no other structure of this formula, so none was compared.", "Coordinates of k are in the reciprocal axes of the conventional cell."], "values": {"band_gap_eV": 1.31, "band_gap_with_spin_orbit_eV": 1.29, "gap_type": "indirect", "valence_top_at": "near k = (0, 0, 0.33)", "conduction_bottom_at": "near k = (0, 0.32, 0)", "least_direct_gap_eV": 1.48, "gaps_to_the_conduction_edge_at_other_points_eV": {"Γ": 1.35, "near k = (0, 0.43, 0.1)": 1.45, "near k = (0, 0, 0.16)": 1.46, "near k = (0, 0.31, 0.23)": 1.47, "near k = (0, 0.22, 0)": 1.69}, "bowing_at_this_x_eV": 0.17, "end_members_gaps_in_this_structure_eV": {"GeSe": 1.36, "SnSe": 1.04}, "mixing_energy_meV_per_atom": 5.9, "interaction_parameter_eV_per_shared_site": 0.05, "formation_energy_eV_per_atom": -0.307, "density_g_per_cm3": 5.59, "volume_Å3_per_atom": 25.06, "volume_above_vegards_law_percent": 0.5, "mean_nearest_neighbour_distances_Å": {"Ge–Se": 2.57, "Sn–Se": 2.76}}, "structure": {"cell": {"a": 11.201, "b": 3.916, "c": 4.571}, "sites": [[{"Ge": 0.625, "Sn": 0.375}, "4c", 0.122, 0.25, 0.1199], ["Se", "4c", 0.3522, 0.25, 1.0016]], "relaxed_in": "r²SCAN+rVV10", "starting_structure": "one between the relaxed GeSe and SnSe, both begun in the structure of GeSe, which is a measured one from the Crystallography Open Database"}, "ground_state": {"method": "r²SCAN+rVV10", "program": "dft", "energy_above_hull_meV_per_atom": 24}, "notes_on_the_results": {"notes": ["The bowing is of the gap from near k = (0, 0, 0.33) to near k = (0, 0.32, 0), which is 1.53 eV in GeSe and 1.04 in SnSe.", "Among measured and predicted phases the hull is of GeSe (R-3m) and SnSe (Pnma), and lies 18 meV per atom below the end members in this structure, from which the mixing energy is taken.", "The structure is the supercell's average, in GeSe's symmetry, and the atoms lie up to 0.19 Å from its sites. A learned potential took the relaxation's first steps, and DFT finished it.", "The GeSe on the hull lies 29 meV per atom below a measured form, which is in space group Pnma (COD 1528768)."]}, "run_times": {"this_property": ["r²SCAN+rVV10 single point, 4 runs (8 atoms): from 18 s (96 k-points) to 40 s (36 k-points, spin-polarised) on 4 vCPUs, summing to 1.7 min.", "r²SCAN+rVV10 relaxation, 2 runs (8 atoms): 1.9 min (80 k-points, 9 steps) and 2.0 min (50 k-points, 11 steps) on 4 vCPUs.", "r²SCAN+rVV10 relaxation, 3 runs: from 31 s (8 atoms, 210 k-points, 9 steps) to 28 min (96 atoms, 2×2×2 k-mesh, 8 steps) on 16 vCPUs (AMD EPYC), summing to 29 min.", "r²SCAN+rVV10 single point with band energies, 7 runs (8 atoms): from 8 s (60 k-points, bands at 11 k-points) to 46 s (60 k-points, bands at 84 k-points) on 4 vCPUs, summing to 2.0 min.", "r²SCAN+rVV10 single point with band energies, 2 runs: 4 s (8 atoms, 48 k-points, bands at 84 k-points) and 15 min (96 atoms, 1 k-point, bands at 9 k-points) on 16 vCPUs.", "The learned potential PET-MAD, first guess at the structure, which DFT may not use (8 atoms): 10 s on 4 vCPUs (Intel Xeon).", "The learned potential PET-MAD, relaxations of the shaken end members, with the choice of their supercell (96 atoms): 34 s on 4 vCPUs (Intel Xeon).", "HSE06 single point with band energies, 4 runs (8 atoms, bands at 7 k-points): from 1.8 min (72 k-points) to 3.6 min (108 k-points) on 16 vCPUs, summing to 11 min.", "icet and the learned potential PET-MAD, search for a special quasirandom structure, and its relaxation to start DFT from (96 atoms): 56 s on 4 vCPUs (Intel Xeon).", "r²SCAN+rVV10+SOC single point with band energies, 2 runs (8 atoms, 12 k-points, bands at 7 k-points): 60 to 72 s each on 4 vCPUs (Intel Xeon).", "HSE06 single point with unfolded bands (96 atoms, 1 k-point, bands at 7 k-points): 2.1 h on 32 vCPUs (Intel Xeon).", "Together these used 81 vCPU-hours.", "Its runs, timed or not, include those on its pure end members."]}}